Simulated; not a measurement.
{"formula": "LiNbO3", "space_group": "R3c", "property": "a dopant's or impurity's charge states, levels and formation energy", "of": {"defect": "Hf on Nb's site"}, "series": ["Guests on Nb's site in LiNbO3 (R3c)", "Hf on Nb's site in different crystals"], "results": {"r²SCAN": {"method": {"name": "r²SCAN supercell at one k-point, searched from several starting structures in PBEsol, corrected for its size, and set against HSE06's band edges, with the energies of the states that are stable or nearly so from a larger supercell of 190 atoms", "program": "VASP 6.6.1 for the supercells and the alignment of the band edges, and our DFT code for the host's permittivities, gap in HSE06 and competing phases, with our own scripts for the search, the relaxations and the size correction", "known_error": "As it's run here, against 33 measured levels of 4d and 5d metals on a site (21 in Si or Ge), this method was 0.18 eV off on average, or 14% of the gap (35% at worst), and mostly too high, where guessing mid-gap is 26% off. Any that it didn't find in the gap (5) count as at its edge. That passed our mark. As it's run here, 23 levels of single acceptors were 0.20 eV from measured ones on average, or 48% of their mean depth, and mostly too deep. It gave no value for 1 more, which may be the harder ones. The tests of the method as it's run here weren't blind: the calculation, and our rules for which values count, were refined after results on those cases had been seen, though nothing was fitted to them. With earlier builds and no larger supercell, a blind test missed our pass mark on 15 acceptors, whose depths were 0.20 eV from measured ones on average (75% of the mean depth), and mostly too large. Formation energies were checked only for 8 interstitial 3d metals in Si, and were 0.43 eV (16%) from measured ones on average, and mostly too low.", "formation_energies": "They are VASP's, all raised by 0.85 eV, which is our DFT code's difference from it on single points at a charge of −1, each with its own elements. That is because VASP's PAW files here are lighter. At a charge of +3 the shifted energy still lies about 0.18 eV above our DFT code's. The codes' difference can change with the guest's valence and bonds, so at another charge most of that shift may not apply."}, "values": {"host_band_gap_in_HSE06_eV": 5.03, "stable_charges": [1, -1], "further_charges_may_be_stable": true, "transition_levels": [{"charges": "+1/-1", "above_valence_band_eV": 1.15, "below_conduction_band_eV": 3.88}], "formation_energy_with_fermi_level_at_valence_band_top_eV": {"+1": 0.88, "-1": 3.18}, "formation_energy_with_fermi_level_in_mid_gap_eV": 0.66, "growth_for_these_energies": {"favours_the_defect": "most", "chemical_potentials_from_elements_at_0_K_eV": {"Hf": -9.21, "Nb": -7.72}, "in_equilibrium_with": ["O₂ gas at 1000 K and 1 bar", "solid Li₃NbO₄ from the Materials Project", "solid HfO₂ from the Materials Project"]}}, "bader_charges": {"method": "Bader's partition of r²SCAN's density in our DFT code, on VASP's structures and spins, in units of e. They are usually much smaller than formal charges.", "by_the_cell's_charge": {"+3": {"guest": 2.67, "atom_that_it_replaces": 2.87, "nearest_neighbours": [{"element": "O", "count": 5, "mean_charge": -1.16, "in_the_perfect_crystal": -1.26}]}, "+1": {"guest": 2.72, "atom_that_it_replaces": 2.87, "nearest_neighbours": [{"element": "O", "count": 6, "mean_charge": -1.21, "in_the_perfect_crystal": -1.26}]}, "−1": {"guest": 2.71, "atom_that_it_replaces": 2.87, "nearest_neighbours": [{"element": "O", "count": 6, "mean_charge": -1.31, "in_the_perfect_crystal": -1.26}]}}}, "second_code": {"method": "Our DFT code repeated the stable states in r²SCAN as single points on VASP's structures and spins, with its own PAW files and its own energies of the elements. It then searched each for a lower electronic state, with the spin free and the atoms held. The structures, the band edges, any change in a larger supercell and any hydrogen-like estimate are taken from the first calculation, so those aren't checked.", "levels_above_valence_band": {"(+1/−1)": {"VASP_eV": 1.15, "dft_eV": 1.16, "difference_as_percent_of_the_gap": 0.2}}, "formation_energy_from_the_elements_in_mid_gap": {"dft_eV": -0.83, "difference_as_percent": 50.6}, "search_by_charge": {"+3": "It found no state more than 0.05 eV lower.", "+1": "It found no state more than 0.05 eV lower.", "−1": "It found no state more than 0.05 eV lower."}}, "g0w0": {"method": "Our DFT code ran G₀W₀ from r²SCAN, without spin–orbit coupling, on the host's own cell, with a k-mesh of 3×3×3, and on the defect's closed shells, with the supercell's 80 sites and one k-point. A closed shell's quasiparticle gives the level with the atoms held, and our own code corrects that for the cell's size, taking its charge as a point. VASP's energy of the relaxation that follows is added where an electron leaves, and subtracted where one arrives. A level that takes several electrons at once is the mean of its steps. These levels weren't converged in the cell's size or checked against measurements, and a d or f level can depend strongly on the functional from which G₀W₀ starts.", "host's_gap_eV": 5.3, "levels": {"(+1/−1)": {"r²SCAN's_level_as_percent_of_HSE06's_gap": 23, "no_value_in_G₀W₀": "Some of the charge went to a band."}}}}, "HSE06": {"method": {"name": "HSE06 supercell at one k-point, with the atoms relaxed from where r²SCAN left them after a search in PBEsol, and corrected for its size, with r²SCAN's changes of energy in a larger supercell of 190 atoms", "program": "Our DFT code, after the semilocal runs in VASP 6.6.1, with our own scripts for the search, the relaxations and the size correction", "known_error": "As it's run here, against 33 measured levels of 4d and 5d metals on a site (21 in Si or Ge), this method was 0.12 eV off on average, or 10% of the gap (32% at worst), and mostly too high, where guessing mid-gap is 26% off. Any that it didn't find in the gap (6) count as at its edge. That passed our mark. As it's run here, 22 levels of single acceptors were 0.12 eV from measured ones on average, or 29% of their mean depth. It gave no value for 2 more, which may be the harder ones. The tests of the method as it's run here weren't blind: the calculation, and our rules for which values count, were refined after results on those cases had been seen, though nothing was fitted to them."}, "values": {"host_band_gap_eV": 5.13, "stable_charges": [3, 1, -1], "transition_levels": [{"charges": "+3/+1", "above_valence_band_eV": 1.18, "below_conduction_band_eV": 3.95}, {"charges": "+1/-1", "above_valence_band_eV": 1.26, "below_conduction_band_eV": 3.87}], "further_charges_may_be_stable": true}}, "DD-RSH-CAM": {"method": {"name": "DD-RSH-CAM supercell at one k-point, with the atoms relaxed from where r²SCAN left them after a search in PBEsol, and corrected for its size, with r²SCAN's changes of energy in a larger supercell of 190 atoms", "program": "Our DFT code, after the semilocal runs in VASP 6.6.1, with our own scripts for the search, the relaxations and the size correction", "known_error": "As it's run here, against 31 measured levels of 4d and 5d metals on a site (21 in Si or Ge), this method was 0.17 eV off on average, or 13% of the gap (32% at worst), and mostly too high, where guessing mid-gap is 25% off. Any that it didn't find in the gap (6) count as at its edge. That passed our mark. It gave no value for 2 more. As it's run here, 20 levels of single acceptors were 0.53 eV from measured ones on average, or 122% of their mean depth, and mostly too deep. We count that as a miss. It gave no value for 4 more, which may be the harder ones. The tests of the method as it's run here weren't blind: the calculation, and our rules for which values count, were refined after results on those cases had been seen, though nothing was fitted to them."}, "values": {"host_band_gap_eV": 6.19, "stable_charges": [3, 1, -1], "further_charges_may_be_stable": true, "transition_levels": [{"charges": "+3/+1", "below_conduction_band_eV": 4.22}, {"charges": "+1/-1", "above_valence_band_eV": 1.99, "below_conduction_band_eV": 4.21}]}}}, "formation_energy_from_the_elements_in_mid_gap": {"about": "The guest comes from its element at 0 K, and any atom that it replaces returns to its own, so no compound limits their chemical potentials. The Fermi level is in the middle of HSE06's gap, and each method has its own lowest charge there. The elements have r²SCAN's structures and magnetic orders in each method, but for weak moments and moves worth under 0.05 eV, and any change that r²SCAN found in a larger supercell is added in each. Unless it's noted otherwise, the r²SCAN and rev-vdW-DF2 values are VASP's, shifted by our DFT code's difference from it on single points in r²SCAN. The HSE06 value comes from the same code and supercells as its levels, with no dispersion forces. The rev-vdW-DF2 value comes from single points in VASP on r²SCAN's structures and spins, at each charge within 0.5 eV of the lowest in r²SCAN. HSE06's and rev-vdW-DF2's formation energies haven't been checked against measurements. HSE06's value rests on elemental Hf and Nb, and a hybrid is poorly suited to a metal with partly filled d bands. The shift of VASP's values is 0.85 eV upwards.", "r²SCAN": {"program": "VASP, shifted towards our DFT code", "charge": -1, "energy_eV": -0.83}, "HSE06": {"program": "our DFT code", "charge": -1, "energy_eV": -0.8, "by_charge_with_fermi_level_at_valence_band_top_eV": {"+3": -3.13, "+1": -0.76, "−1": 1.76}}, "rev-vdW-DF2": {"program": "VASP, shifted towards our DFT code", "charge": -1, "energy_eV": -0.72}, "agreement": {"on_the_sign": "they agree", "spread_eV": 0.11, "spread_as_percent_of_the_mean_size": 14}}, "explaining_quantities": {"about": "These are for the first supercell, and the charges that came out stable, except those whose energy is only an estimate. Each functional relaxes from the last one's structure, and stops once it's predicted to gain under 8 meV more (16 in r²SCAN, after its first step), so distances may be a few hundredths of an Å off its own minimum, or still the last one's. One k-point can split bonds that should be equal, by as much as 6% for a soft centre in a narrow gap, and so a splitting of that size doesn't show a real distortion. A guest's move off its site may be false too. Orbitals are Kohn–Sham ones at the supercell's one k-point, which misses the band edges, and count from that functional's own valence-band top with no correction for the cell's charge, so they aren't transition levels. The nearest atoms needn't all be bonded.", "host_band_edges_on_r²SCAN's_structure_with_the_mean_potentials_aligned": {"r²SCAN": {"valence_band_top_eV": 0.0, "conduction_band_bottom_eV": 3.94}, "HSE06": {"valence_band_top_eV": -0.71, "conduction_band_bottom_eV": 4.32}}, "host_static_permittivity_in_r²SCAN_principal_values": [24.3, 39.6, 39.6], "r²SCAN": {"moments_and_shares": "within VASP's atomic spheres", "nearest_atoms_of_the_replaced_atom_Å": {"O": [1.9, 1.9, 1.9, 2.13, 2.13, 2.14]}, "by_charge": {"+3": {"is_settled": false, "nearest_atoms_Å": {"O": [1.92, 1.94, 1.98, 2.08, 2.23, 2.41]}, "guest_off_its_site_Å": 0.34, "the_cell's_moment_μB": 0, "highest_filled_orbital": {"eV": 0.06, "percent_on_the_guest": 1}, "lowest_empty_orbital": {"eV": 3.32, "percent_on_the_guest": 1}}, "+1": {"nearest_atoms_Å": {"O": [1.98, 2.04, 2.11, 2.15, 2.22]}, "guest_off_its_site_Å": 0.15, "largest_move_of_a_host_atom_Å": 0.93, "the_cell's_moment_μB": 0, "highest_filled_orbital": {"eV": 0.23, "percent_on_the_guest": 1}, "lowest_empty_orbital": {"eV": 3.56, "percent_on_the_guest": 4}}, "-1": {"no_atom_moved_in_this_functional": true, "nearest_atoms_Å": {"O": [2.0, 2.0, 2.0, 2.14, 2.14, 2.14]}, "guest_off_its_site_Å": 0.05, "largest_move_of_a_host_atom_Å": 0.08, "the_cell's_moment_μB": 0, "highest_filled_orbital": {"eV": 0.03, "percent_on_the_guest": 0}, "lowest_empty_orbital": {"eV": 3.89, "percent_on_the_guest": 0}}}}, "HSE06": {"moments_and_shares": "Hirshfeld's and Voronoi's, in our DFT code", "nearest_atoms_of_the_replaced_atom_Å": {"O": [1.86, 1.87, 1.87, 2.13, 2.13, 2.14]}, "by_charge": {"+3": {"nearest_atoms_Å": {"O": [1.95, 1.99, 2.09, 2.22, 2.44]}, "guest_off_its_site_Å": 0.36, "largest_move_of_a_host_atom_Å": 1.56, "the_cell's_moment_μB": 0, "highest_filled_orbital": {"eV": 0.11, "percent_on_the_guest": 1}, "lowest_empty_orbital": {"eV": 4.9, "percent_on_the_guest": 1}}, "+1": {"nearest_atoms_Å": {"O": [1.99, 2.04, 2.12, 2.17, 2.24]}, "guest_off_its_site_Å": 0.16, "largest_move_of_a_host_atom_Å": 0.95, "the_cell's_moment_μB": 0, "highest_filled_orbital": {"eV": 0.24, "percent_on_the_guest": 0}, "lowest_empty_orbital": {"eV": 4.92, "percent_on_the_guest": 3}}, "-1": {"nearest_atoms_Å": {"O": [2.0, 2.0, 2.01, 2.15, 2.16, 2.16]}, "guest_off_its_site_Å": 0.05, "largest_move_of_a_host_atom_Å": 0.12, "the_cell's_moment_μB": 0, "highest_filled_orbital": {"eV": 0.0, "percent_on_the_guest": 0}, "lowest_empty_orbital": {"eV": 5.2, "percent_on_the_guest": 0}}}}, "DD-RSH-CAM": {"moments_and_shares": "Hirshfeld's and Voronoi's, in our DFT code", "nearest_atoms_of_the_replaced_atom_Å": {"O": [1.85, 1.86, 1.86, 2.13, 2.13, 2.13]}, "by_charge": {"+3": {"nearest_atoms_Å": {"O": [1.92, 1.95, 1.99, 2.09, 2.21, 2.43]}, "guest_off_its_site_Å": 0.36, "largest_move_of_a_host_atom_Å": 1.57, "the_cell's_moment_μB": 0, "highest_filled_orbital": {"eV": 0.08, "percent_on_the_guest": 0}, "lowest_empty_orbital": {"eV": 6.01, "percent_on_the_guest": 1}}, "+1": {"nearest_atoms_Å": {"O": [1.99, 2.04, 2.12, 2.18, 2.25]}, "guest_off_its_site_Å": 0.17, "largest_move_of_a_host_atom_Å": 0.97, "the_cell's_moment_μB": 0, "highest_filled_orbital": {"eV": 0.25, "percent_on_the_guest": 0}, "lowest_empty_orbital": {"eV": 6.02, "percent_on_the_guest": 2}}, "-1": {"nearest_atoms_Å": {"O": [2.0, 2.0, 2.0, 2.15, 2.16, 2.16]}, "guest_off_its_site_Å": 0.05, "largest_move_of_a_host_atom_Å": 0.12, "the_cell's_moment_μB": 0, "highest_filled_orbital": {"eV": -0.01, "percent_on_the_guest": 0}, "lowest_empty_orbital": {"eV": 6.26, "percent_on_the_guest": 0}}}}}, "structure": {"host": {"relaxed_in": "r²SCAN", "relaxed_by": "our DFT code", "cell": {"a": 5.138, "c": 13.884}, "sites": [["Li", "6a", 0, 0, 0], ["Nb", "6a", 0, 0, 0.2181], ["O", "18b", 0.0448, 0.3435, 0.2812]], "starting_structure": "a measured one from the Crystallography Open Database"}, "defect_in_r²SCAN": {"supercell_vectors_Å": [[-5.138, -8.899, 0.0], [-10.275, 0.0, 0.0], [-5.138, -2.966, -9.256]], "the_16_nearest_atoms_from_the_guest_by_charge_Å": {"+3, not settled": [["O", -1.45, 0.13, -1.25], ["O", -0.72, -1.37, 1.18], ["O", -0.34, 1.61, 1.09], ["O", 0.94, -1.35, -1.26], ["O", 1.33, 1.42, -1.08], ["O", 2.27, 0.81, -0.09], ["Li", -2.49, -1.51, -0.62], ["Li", 0.29, -0.02, -3.05], ["Li", 0.27, 3.13, -0.39], ["Li", 2.78, -1.6, -0.64], ["Li", -2.26, 1.61, 1.84], ["O", -3.2, -0.07, 1.12], ["Li", 0.33, -2.9, 1.78], ["O", 3.34, 0.26, -0.95], ["Nb", -2.39, 1.6, -2.11], ["Nb", -2.21, -1.4, 2.47]], "+1": [["O", -1.05, -1.43, 0.84], ["O", 1.72, -0.07, 0.97], ["O", 0.71, -1.32, -1.38], ["O", -1.59, 0.29, -1.36], ["O", 0.86, 1.49, -1.3], ["O", -1.01, 1.15, 1.61], ["Li", -0.08, 0.16, -2.95], ["Li", 2.59, -1.37, -0.62], ["Li", -2.57, -1.35, -0.77], ["O", -1.56, 0.38, 2.77], ["Li", 0.02, -2.85, 1.66], ["Li", -0.02, 3.22, -0.82], ["Li", 2.54, 1.58, 1.67], ["O", 1.92, -2.81, 0.95], ["O", 1.48, 3.15, 0.89], ["O", -3.5, -0.08, 0.88]], "-1": [["O", 1.75, -0.19, 0.94], ["O", -0.71, 1.61, 0.95], ["O", -1.05, -1.42, 0.94], ["O", 0.89, 1.33, -1.41], ["O", 0.7, -1.45, -1.4], ["O", -1.62, 0.11, -1.4], ["Li", -0.01, 0.0, -2.96], ["Li", 2.57, -1.46, -0.63], ["Li", -0.02, 2.96, -0.62], ["Li", -2.56, -1.5, -0.63], ["Li", 2.56, 1.47, 1.63], ["Li", -0.02, -2.96, 1.66], ["Li", -2.56, 1.5, 1.65], ["O", 1.86, -2.92, 0.94], ["O", 1.59, 3.08, 0.94], ["O", -3.47, -0.15, 0.95]]}}}, "notes": {"on all the methods": ["Charges from +3 to −1 were calculated, in a supercell of 80 atoms whose images lie 10.3 Å apart. There, at one mean-value k-point, away from Γ, VASP relaxed 97 defect structures with PBEsol, and then, with r²SCAN, the best at each charge that the defect held. A relaxation stops, often at its first step in the second functional, once it is predicted to gain under 4 meV more in the first or 8 meV in the second (16 after its first step), and that gain is counted. One that runs out of steps may have up to 50 meV left. The size correction (after Kumagai and Oba) uses a static permittivity of 24 to 40 by axis. Of the structures in PBEsol, 44 began from random distortions, at charges of +3, +2, +1, 0 and −1, and 34 of these came to no usable end. Where PBEsol left other forms near the best there, the lowest few were relaxed in r²SCAN too. Next, one in PBEsol began from the best structure of a nearby charge. Last, at +1, 16 in PBEsol began with two of the host's O atoms joined, which led to a lower state at a charge of +1. That stage, with its finds carried to nearby charges, lowered the first supercell's own state by 0.28 eV at +1.", "This Hf has no valence electron left to give once the defect's charge is −1, so at +1 and +3 the further holes are on the host's atoms.", "Only the nearest neighbours are listed, so longer bonds may be left out.", "Every value leaves out spin–orbit coupling, which in r²SCAN narrows the host's gap by 0.04 eV (1%). It is strong in the 5d shell of Hf, so any level or spin that involves that shell is less sure.", "The host was relaxed with its symmetry kept. On a coarser k-mesh that both codes took, VASP's gap with the supercell's PAW files differs from our DFT code's in HSE06 by −0.108 eV (−2.2%), and in DD-RSH-CAM by −0.125 eV (−2.1%). The conduction-band bottom is set by our DFT code's gap, so depths below it from VASP's cells would change by as much against VASP's own.", "DD-RSH-CAM's share of exact exchange comes from the electronic permittivity in r²SCAN, and wasn't made self-consistent. Fitted to the screening in the random-phase approximation on r²SCAN's bands, its inverse range is 1.40 Å⁻¹.", "The search can still miss a lower structure. In 91 settled defects of a random sample, twelve further random starting structures at each charge that they held lowered the least energy at some Fermi level by over 0.1 eV in 11, in r²SCAN's first supercell. The median of those falls was 0.4 eV (17% of the gap), and the largest 1.9 eV. Counting unstable charges too, 27 of 424 states fell by over 0.1 eV. This record's values include no such further random structures.", "At a charge of +1, the search's last stage replaced its earlier state, for a gain of under 0.5 eV. That earlier state could still be the lower in a larger supercell or a hybrid.", "To scale any error here, 0.1 eV is 2% of this crystal's gap in HSE06. The tests and other runs of ours that the methods' notes cite mostly used earlier builds of the programs."], "on r²SCAN": ["Aligned by the mean electrostatic potential, HSE06's valence-band top lies 0.71 eV below r²SCAN's, and its conduction-band bottom 0.38 eV above r²SCAN's, whose gap is 3.94 eV with the supercell's settings. Unless it is said below, a deep level stays put while those edges move, so its depth changes by that edge's shift.", "With r²SCAN, VASP also relaxed the states that are stable or nearly so in a larger supercell, of 190 atoms whose images lie 13.7 Å apart, and corrected them likewise. That changed their energies by +0.11 eV at +3, +0.11 eV at +2, −0.05 eV at +1, 0.00 eV at 0, 0.00 eV at 0 with the hole trapped and +0.01 eV at −1. The results include those changes, while the structures and the relaxation that follows a capture are the first cell's. Any other charge takes the change of the nearest one that was repeated without a trapped carrier. Counting from the valence-band top, the first cell alone gave (+3/+1) at 1.05 eV; (+1/−1) at 1.12 eV. Not all of that is settled.", "The level (+1/−1) takes more than one electron at once, but there the charge 0 lies 0.07 eV higher with its hole self-trapped (and its self-interaction taken out), so near that a negative U isn't shown.", "At a charge of −1, it has 6 O at 2.00 to 2.14 Å, where Nb had 6 O at 1.88 to 2.14 Å. At a charge of +3, it has 5 O at 1.92 to 2.23 Å, where Nb had 6 O at 1.88 to 2.14 Å (of which 1 O is now 2.41 Å away), and lies 0.3 Å off the site, and one O atom has moved 1.5 Å off its site, and two O have formed a bond of 1.48 Å.", "The following capture's numbers are only for information, and aren't settled, since one of its two states is never stable. At a charge of 0 the defect can capture an electron from the conduction-band bottom, which frees 3.95 eV. The atoms then move, by 2.7 amu^½ Å in mass-weighted distance, and give 1.31 eV to phonons, so the emission peaks at 2.64 eV. Of that relaxation, 0.36 eV is the correction for the cell's size, mostly for the ions' polarisation beyond it. The motion and its forces are only those within the cell. By the forces that set off that motion, the phonons' mean energy is 55 meV, and so the Huang–Rhys factor is 24. That makes the band 0.63 eV wide at half its height in the cold, and 0.71 eV at 300 K. The two states' parabolas cross 1.3 eV up, which is the classical barrier to capture without light. Any error in HSE06's gap passes into these energies. This capture is at the level (0/−1), 1.08 eV above the valence-band top and 3.95 eV below the conduction-band bottom. That isn't among the levels above, since the state at a charge of 0 misses being stable by 0.07 eV where it comes nearest. In that state the hole traps itself. 75% of its orbital is on one O. The O's 2 bonds to Li, of 1.99 to 2.18 Å, change by between −0.01 and +0.32 Å, its bond to Hf, of 2.00 Å, lengthens by 0.12 Å, and its bond to Nb, of 2.02 Å, lengthens by 0.21 Å. The O moves 0.19 Å relative to those neighbours.", "Where Hf has a partly filled d or f shell, its levels are less sure, since r²SCAN misplaces such a shell.", "At a charge of +3, some of the holes are in a bond between the host's own O atoms. In r²SCAN the lowest such bond that we found in the perfect crystal, calculated likewise, has its own level (+2/0) 0.97 eV above the valence-band top. The defect's state in r²SCAN lies about as low as it would with such holes in such bonds far away, so they are taken as the host's, and that method counts no charge from +3 up. Whether a charge more positive than +1 is stable isn't known, since that turns on an energy that this method can't give.", "These numbers aren't settled, and are only for information. With the Fermi level at the valence-band top, the formation energy came out at −1.07 eV at a charge of +3 and 0.07 eV at +2. Counted from the valence-band top, the runs put the level (+3/+1) at 0.98 eV.", "With the Fermi level at the valence-band top, the formation energy is 2.10 eV at a charge of 0. By these runs that charge is never stable.", "O₂ is taken as no richer than at 1000 K and 1 bar, and all else is at 0 K. With the Fermi level less than 1.85 eV below the conduction-band bottom its energy is below zero, so it would form until it had pushed the Fermi level back.", "In such a compound of Nb, HSE06's gap may be too wide as well as too narrow, and the levels' depths err with it. The edges' error also passes into the formation energies of charged states, and of those with a shallow or localised carrier.", "The chemical potentials rest on energies at 0 K in r²SCAN, by our DFT code, of the elements, the host and any competing phases, each relaxed within its symmetry and searched for lower magnetic states in small cells. Those phases were picked from lists of known and predicted crystals by earlier calculations and learned potentials' estimates, so one may have been missed. Unmeasured cells that seem to be only the host with a little of the guest weren't counted."], "on HSE06": ["Our DFT code then relaxed the perfect cell and six of the defect's structures in HSE06, on the same lattice. The perfect cell's atoms moved by up to 0.06 Å, which gained 0.96 eV, and the defect's structures were given the same moves beforehand. The valence-band top and the gap of 5.13 eV are HSE06's by our DFT code for the crystal's own cell, whose atoms were relaxed likewise, but on a k-mesh and with its symmetry kept. That widened the gap by 0.10 eV.", "At each structure's end our DFT code searched for a lower electronic state, with the net spin free. The atoms were held in that search, so it can miss a state that is lower only once they have moved. For the states that count it found none more than 0.03 eV lower.", "With r²SCAN, VASP also relaxed the states that are stable or nearly so in a larger supercell, of 190 atoms whose images lie 13.7 Å apart, and corrected them likewise. That changed their energies by +0.11 eV at +3, +0.11 eV at +2, −0.05 eV at +1, 0.00 eV at 0 and +0.01 eV at −1. HSE06 wasn't run in that cell, and its energies at those charges are given the same changes. Any other charge takes the change of the nearest one that was repeated without a trapped carrier. Where its own hole is spread and not trapped, that state takes the change of the one without it.", "As the Fermi level rises through the gap, the defect's charge goes from +3 to +1, then −1. (+3/+1) lies 1.18 eV above the valence-band top and 3.95 eV below the conduction-band bottom. It takes more than one electron at once (negative U), and there the charge +2 lies 0.17 eV higher. (+1/−1) lies 1.26 eV above the valence-band top and 3.87 eV below the conduction-band bottom. It takes more than one electron at once (negative U), and there the charge 0 lies 0.33 eV higher.", "Counting from the valence-band top, the study from r²SCAN's energies, in HSE06's gap of 5.03 eV on r²SCAN's structure, has (+3/+1) at 0.98 eV; (+1/−1) at 1.15 eV. Not all of that study's levels are settled.", "At a charge of −1, it has 6 O at 2.00 to 2.16 Å, where Nb had 6 O at 1.84 to 2.14 Å.", "The defect's own relaxation in HSE06 gained 0.20 eV at +3, 0.21 eV at +2, 0.19 eV at +1, 0.13 eV at 0 and 0.09 eV at −1.", "The following capture's numbers are only for information, and aren't settled, since one of its two states isn't counted as stable. At a charge of 0 the defect can capture an electron from the conduction-band bottom, which frees 4.20 eV. Of that relaxation, 0.38 eV is the correction for the cell's size, mostly for the ions' polarisation beyond it. The motion and its forces are only those within the cell. By the forces that set off that motion, the phonons' mean energy is 54 meV, and so the Huang–Rhys factor is 28. That makes the band 0.67 eV wide at half its height in the cold, and 0.76 eV at 300 K. The two states' parabolas cross 1.2 eV up, which is the classical barrier to capture without light. Any error in HSE06's gap passes into these energies. This capture is at the level (0/−1), 0.93 eV above the valence-band top and 4.20 eV below the conduction-band bottom. That isn't among the levels above, since the state at a charge of 0 misses being stable by 0.33 eV where it comes nearest. In that state, with one unpaired electron and 81% of the atoms' spin on one O, it has 6 O at 1.99 to 2.17 Å, where Nb had 6 O at 1.84 to 2.14 Å.", "Where Hf has a partly filled d or f shell, its levels are less sure, since its starting structures and spins come from semilocal functionals, and a hybrid too can misplace such a shell.", "In such a compound of Nb, HSE06's gap may be too wide as well as too narrow, and the levels' depths err with it.", "The search didn't go past a charge of +3, at which two O are bonded to each other. Such a state can often take a further hole, so a higher charge may be stable.", "At a charge of +3, some of the holes are in a bond between the host's own O atoms. In HSE06 the lowest such bond that we found in the perfect crystal, calculated likewise, has its own level (+2/0) 1.07 eV above the valence-band top. To move two of the defect's holes into one far away would cost 0.23 eV at +3. The perfect crystal wasn't tried with several such bonds, which may attract each other, so a level at which a second one forms may still be the host's."], "on DD-RSH-CAM": ["Our DFT code then relaxed the perfect cell and six of the defect's structures in DD-RSH-CAM, on the same lattice. The perfect cell's atoms moved by up to 0.08 Å, which gained 1.75 eV, and the defect's structures were given the same moves beforehand. The valence-band top and the gap of 6.19 eV are DD-RSH-CAM's by our DFT code for the crystal's own cell, whose atoms were relaxed likewise, but on a k-mesh and with its symmetry kept. That widened the gap by 0.16 eV. DD-RSH-CAM's share of exact exchange falls from 100% at short range to 20% at long range, which is the inverse of the crystal's electronic permittivity, and is half way between at 0.3 Å. Where a band edge is made of d levels whose shell isn't full, DD-RSH-CAM's gap can be far too wide: by 1 to 3 eV in the monoxides from MnO to NiO (Liu et al., 2020, J. Phys.: Condens. Matter 32, 015502). In our tests it is 0.7 eV too wide in TiO₂, whose shell is empty, and in LiCoO₂, whose cobalt has no moment, it is 6.5 eV where HSE06 gives 4.2.", "At each structure's end our DFT code searched for a lower electronic state, with the net spin free. The atoms were held in that search, so it can miss a state that is lower only once they have moved. For the states that count it found none more than 0.03 eV lower.", "With r²SCAN, VASP also relaxed the states that are stable or nearly so in a larger supercell, of 190 atoms whose images lie 13.7 Å apart, and corrected them likewise. That changed their energies by +0.11 eV at +3, +0.11 eV at +2, −0.05 eV at +1, 0.00 eV at 0 and +0.01 eV at −1. DD-RSH-CAM wasn't run in that cell, and its energies at those charges are given the same changes. Any other charge takes the change of the nearest one that was repeated without a trapped carrier. Where its own hole is spread and not trapped, that state takes the change of the one without it.", "It takes more than one electron at once, but there the charge +2 lies 0.07 eV higher, so near that a negative U isn't shown. (+1/−1) lies 1.99 eV above the valence-band top and 4.21 eV below the conduction-band bottom. It takes more than one electron at once, but there the charge 0 lies 0.07 eV higher, so near that a negative U isn't shown.", "Counting from the valence-band top, the study from r²SCAN's energies, in HSE06's gap of 5.0 eV, has (+3/+1) at 0.98 eV; (+1/−1) at 1.15 eV. That puts (+3/+1) 4.05 eV and (+1/−1) 3.88 eV below HSE06's conduction-band bottom. Not all of that study's levels are settled.", "At a charge of −1, it has 6 O at 2.00 to 2.16 Å, where Nb had 6 O at 1.83 to 2.13 Å. At a charge of +3, it has 5 O at 1.92 to 2.21 Å, where Nb had 6 O at 1.83 to 2.13 Å (of which 1 O is now 2.43 Å away), and lies 0.4 Å off the site, and one O atom has moved 1.6 Å off its site, and two O have formed a bond of 1.41 Å.", "The defect's own relaxation in DD-RSH-CAM gained 0.36 eV at +3, 0.33 eV at +2, 0.34 eV at +1, 0.20 eV at 0 and 0.13 eV at −1.", "The following capture's numbers are only for information, and aren't settled, since one of its two states isn't counted as stable. At a charge of 0 the defect can capture an electron from the conduction-band bottom, which frees 4.28 eV. The atoms then move, by 3.3 amu^½ Å in mass-weighted distance, and give 1.73 eV to phonons, so the emission peaks at 2.54 eV. Of that relaxation, 0.40 eV is the correction for the cell's size, mostly for the ions' polarisation beyond it. The motion and its forces are only those within the cell. By the forces that set off that motion, the phonons' mean energy is 56 meV, and so the Huang–Rhys factor is 31. That makes the band 0.73 eV wide at half its height in the cold, and 0.82 eV at 300 K. The two states' parabolas cross 0.93 eV up, which is the classical barrier to capture without light. Any error in DD-RSH-CAM's gap passes into these energies. This capture is at the level (0/−1), 1.92 eV above the valence-band top and 4.28 eV below the conduction-band bottom. That isn't among the levels above, since the state at a charge of 0 misses being stable by 0.07 eV where it comes nearest. In that state, with one unpaired electron and 85% of the atoms' spin on one O, it has 6 O at 1.99 to 2.17 Å, where Nb had 6 O at 1.83 to 2.13 Å.", "Where Hf has a partly filled d or f shell, its levels are less sure, since its starting structures and spins come from semilocal functionals, and a hybrid too can misplace such a shell.", "At a charge of +3, some of the holes are in a bond between the host's own O atoms. In DD-RSH-CAM the lowest such bond that we found in the perfect crystal, calculated likewise, has its own level (+2/0) 1.80 eV above the valence-band top. To move two of the defect's holes into one far away would cost 0.34 eV at +3. The perfect crystal wasn't tried with several such bonds, which may attract each other, so a level at which a second one forms may still be the host's."]}, "run_times": ["HSE06 single point, with a search for lower states, in our DFT code, 2 runs (80 atoms): 149 to 359 s each on 8 vCPUs (AMD EPYC).", "HSE06 relaxation, with a search for lower states, in our DFT code, 7 runs (80 atoms): 281 to 2,838 s each on 8 vCPUs (AMD EPYC, Intel Xeon).", "HSE06 band edges of the host in our DFT code (10 atoms): 14 s on 16 vCPUs (AMD EPYC).", "HSE06 relaxation of the host's own cell in our DFT code (10 atoms): 31 s on 8 vCPUs (AMD EPYC).", "HSE06 band edges of the host in our DFT code (10 atoms): 104 s on 8 vCPUs (Intel Xeon).", "DD-RSH-CAM single point, with a search for lower states, in our DFT code, 2 runs (80 atoms): 327 to 384 s each on 8 vCPUs (AMD EPYC, Intel Xeon).", "DD-RSH-CAM relaxation, with a search for lower states, in our DFT code, 7 runs (80 atoms): 386 to 3,706 s each on 8 vCPUs (AMD EPYC, Intel Xeon).", "DD-RSH-CAM band edges of the host in our DFT code (10 atoms): 30 s on 16 vCPUs (AMD EPYC).", "DD-RSH-CAM relaxation of the host's own cell in our DFT code (10 atoms): 57 s on 8 vCPUs (AMD EPYC).", "DD-RSH-CAM band edges of the host in our DFT code (10 atoms): 84 s on 8 vCPUs (Intel Xeon).", "HSE06 single point of a reference in our DFT code, 2 runs (1 to 2 atoms): 20 to 61 s each on 8 vCPUs (AMD EPYC).", "r²SCAN single point, with a search for lower states, in our DFT code, 4 runs (80 atoms): 29 to 173 s each on 8 vCPUs (AMD EPYC, Intel Xeon).", "r²SCAN single point of a reference in our DFT code, 2 runs (1 to 2 atoms): 5 to 7 s each on 8 vCPUs (AMD EPYC).", "G₀W₀ of the host in our DFT code (10 atoms): 11 s on 16 vCPUs (AMD EPYC).", "G₀W₀ of a doped supercell in our DFT code, 3 runs (80 atoms): 51 to 107 s each on 16 vCPUs (AMD EPYC)."]}